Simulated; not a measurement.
{"formula": "CuCl", "space_group": "Pa-3", "property": "Seebeck coefficient against doping and temperature", "of": {"carriers": "holes"}, "method": {"name": "Boltzmann equation at a constant relaxation time, on HSE06's bands with spin–orbit coupling, as our own script fitted them to its levels and r²SCAN's", "program": "The DFT code and BoltzTraP2 26.3.1", "known_error": "In our tests on 16 doped crystals with gaps under 1 eV in r²SCAN, it missed 66 measured coefficients by 20 μV/K in the median, and nine in ten by under 70."}, "notes": ["BoltzTraP2 interpolated the bands from 45 k-points that symmetry leaves distinct, and misses further points near the edges by about 2 meV.", "Each mass is that of one parabolic band with as many holes and the same conductivity or Seebeck coefficient.", "While one sign of carrier conducts, the coefficient depends on how the relaxation time changes with energy, and not on its length. The second set of values has scattering in proportion to the density of states, which in doped crystals missed measurements by more, nearly always falling short, and sometimes had the wrong sign.", "Doping only moves the Fermi level in the static crystal's bands, which is crude at 10²¹ per cm³. Phonon drag and polarons are left out, and whether the crystal can be so doped or so heated isn't calculated.", "The remaining notes are on the crystal's structure and ground state.", "Another structure of this formula, one from Alexandria in space group I4/m, lies 49 meV per atom below the crystal.", "A real form can lie above another if it is made at high pressure or temperature. DFT can also misrank two forms, as r²SCAN puts rutile above anatase, and hcp Co above bcc.", "r²SCAN binds monovalent Cu in halides too weakly against divalent Cu and the metal, by 0.3 to 0.5 eV for each Cu atom in our tests against measurement. So it makes the real CuCl, CuBr and CuI unstable, and halides with less Cu too stable.", "r²SCAN puts Cu's and Ag's filled d levels too high, so such a compound's gap is typically 1 to 2 eV too narrow, and can close."], "caution": "Some of these results are doubtful; see the notes after them.", "structure": {"cell": {"a": 6.513}, "sites": [["Cu", "8c", 0.1188, 0.1188, 0.1188], ["Cl", "8c", 0.3432, 0.3432, 0.3432]], "relaxed_in": "r²SCAN", "starting_structure": "a calculated one from the Materials Project"}, "values": {"net_doping_per_cm3": [1e+18, 1e+19, 1e+20, 1e+21], "seebeck_coefficient_microvolt_per_K": {"300 K": [652, 455, 273, 134], "600 K": [776, 578, 382, 196], "900 K": [824, 626, 428, 233]}, "seebeck_coefficient_with_scattering_by_density_of_states_microvolt_per_K": {"300 K": [531, 335, 158, 71], "600 K": [673, 475, 282, 122], "900 K": [746, 548, 351, 168]}, "conductivity_over_relaxation_time_1e18_per_ohm_m_s": {"300 K": [0.01, 0.1, 1.0, 9.6], "600 K": [0.0089, 0.089, 0.89, 8.4], "900 K": [0.0073, 0.073, 0.73, 6.9]}, "fermi_level_below_the_valence_band_top_eV": {"300 K": [-0.12, -0.06, 0.01, 0.1], "600 K": [-0.32, -0.2, -0.08, 0.06], "900 K": [-0.54, -0.37, -0.19, 0.01]}, "conductivity_mass_in_electron_masses": {"300 K": [2.7, 2.7, 2.8, 2.9], "600 K": [3.2, 3.2, 3.2, 3.3], "900 K": [3.8, 3.8, 3.9, 4.1]}, "seebeck_mass_in_electron_masses": {"300 K": [3.4, 3.5, 3.8, 5.2], "600 K": [4.5, 4.5, 4.5, 4.6], "900 K": [4.3, 4.3, 4.3, 4.3]}, "highest_power_factor_over_relaxation_time_1e10_W_per_m_K2_s": {"300 K": 17, "600 K": 32, "900 K": 38}, "doping_at_that_power_factor_per_cm3": {"300 K": 1e+21, "600 K": 1e+21, "900 K": 1e+21}, "seebeck_coefficient_at_that_power_factor_microvolt_per_K": {"300 K": 134, "600 K": 196, "900 K": 233}, "gap_of_these_bands_eV": 2.13}, "ground_state": {"method": "r²SCAN", "program": "dft", "energy_above_hull_meV_per_atom": 77, "magnetic_order": "none"}, "notes_on_the_results": {"notes": ["The bands are r²SCAN's, corrected by a fit to HSE06's own levels at 34 k-points. Near the edges the fit misses a point that is left out of it by about 2 meV, on average.", "The bands have a gap of 2.13 eV, against a gap of 0.79 eV in r²SCAN with spin–orbit coupling.", "Within 0.3 eV of their top, the valence bands have maxima at Γ (one valley) and at Γ (one valley, shared by 2 bands, 0.07 eV lower).", "The highest power factor is sought among the dopings of 10¹⁷ to 10²¹ per cm³ that give the coefficient the carriers' own sign, and leave the Fermi level within 0.5 eV of the gap. At 300, 600 and 900 K it is still rising at one of those limits."]}, "run_times": {"this_property": ["r²SCAN+SOC single point with band energies, 5 runs (16 atoms, 5×5×5 k-mesh): from 17 s (bands at 8 k-points) to 31 s (bands at 15 k-points) on 16 vCPUs, summing to 2.0 min.", "Gaussian-process model of a hybrid's correction to the bands, 3 runs: 1 to 2 s each on 4 vCPUs (AMD EPYC), summing to 5 s.", "HSE06+SOC single point with band energies, 5 runs (16 atoms, 3×3×3 k-mesh, bands at 6 k-points, light settings): 1.8 to 2.4 min each on 32 vCPUs (Intel Xeon), summing to 11 min.", "BoltzTraP2, band interpolation and Boltzmann transport (16 atoms, 18 bands, 45 irreducible k-points): 6 s on 4 vCPUs (AMD EPYC).", "BoltzTraP2, band interpolation and search for valleys (16 atoms, 18 bands, 45 irreducible k-points): 2 s on 4 vCPUs (AMD EPYC).", "Together these used 6.2 vCPU-hours."]}}